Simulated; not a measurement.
{"formula": "AuAlO2", "space_group": "P6_3/mmc", "property": "band gap", "method": {"name": "HSE06, without phonons or spin–orbit coupling, but for the values that name the coupling", "program": "dft", "known_error": "In our tests on 150 semiconductors to which it gave 1 to 4 eV, HSE06 missed the measured gap by 0.3 eV on average, and was up to about 1 eV too narrow in ionic ones."}, "notes": ["HSE06's band edges were sought on its k-mesh, at points where the ground state's bands lie at or near their edges, and where its own levels pointed to a narrower gap. So a place that symmetry doesn't fix is usually taken from those bands, and is only rough.", "The change that spin–orbit coupling makes to the gap is from HSE06 made self-consistent with it.", "In our tests on 16 gaps under 4 eV, HSE06 with the coupling was 0.2 eV narrower than measured on average, and it can be 1 eV narrower in an ionic crystal.", "Coordinates of k are in the reciprocal axes of the conventional cell."], "structure": {"cell": {"a": 2.9, "c": 12.225}, "sites": [["Au", "2c", "1/3", "2/3", 0.25], ["Al", "2a", 0, 0, 0], ["O", "4f", "1/3", "2/3", 0.0771]], "relaxed_in": "r²SCAN", "starting_structure": "a calculated one from the Materials Project"}, "values": {"band_gap_eV": 1.78, "gap_type": "indirect", "valence_top_at": "M", "conduction_bottom_at": "Γ", "least_direct_gap_eV": 2.64, "least_direct_gap_at": "near k = (0.47, 0, 0)", "band_gap_with_spin_orbit_eV": 1.71, "least_direct_gap_with_spin_orbit_eV": 2.35}, "ground_state": {"method": "r²SCAN", "program": "dft", "energy_above_hull_meV_per_atom": 15, "band_gap_eV": 0.99, "band_gap_with_spin_orbit_eV": 0.93, "magnetic_order": "none"}, "run_times": {"this_property": ["HSE06 single point with band energies, 2 runs (8 atoms): 7 s (72 k-points, bands at 1 k-point) and 13 s (243 k-points, bands at 4 k-points) on 16 vCPUs (AMD EPYC).", "HSE06+SOC single point with band energies (8 atoms, 72 k-points, bands at 1 k-point): 27 s on 16 vCPUs (AMD EPYC).", "Together these used 13 vCPU-minutes."]}}